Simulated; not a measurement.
{"formula": "Ca2Pt2ZnSn3", "space_group": "Cm", "property": "optical response and colour of a metal", "method": {"name": "r²SCAN", "program": "dft", "known_error": "In our tests on 21 metals, its reflectance near 633 nm missed the measured one by 4 percentage points in the median, but by 19 to 28 in copper, TiN and AuAl₂, and in an earlier test by 38 in VN."}, "notes": ["The spectrum is that of independent particles, without local fields or spin–orbit coupling. The free electrons' damping isn't calculated, but taken as 0.1 eV. The transitions between bands are smeared by 0.1 eV, and their lifetimes, which would smooth peaks and dips, are left out.", "A reflectance is a flat surface's at normal incidence, and the colour is that of its mirror reflection in daylight. They and ε are means over polarisations. The film is free-standing and has that mean ε, and the sunlight is AM1.5G. The sphere is far smaller than the wavelength, and a value for a range is a mean over photon energy.", "The lowest plasmon is taken as the first energy at which ε₁ rises through zero with an ε₂ under 2, or under 5 if that zero is sharp. The strongest peak of energy loss can lie far higher. Over 8 eV ε₁ often grazes zero, so the plasmon can be many eV wide, and another zero could have counted. Its energy hasn't been tested against measurement."], "values": {"unscreened_plasma_energy_of_free_electrons_eV": 4.14, "least_unscreened_plasma_energy_over_polarisations_eV": 3.63, "polarisation_of_plasmon_and_onset": "in the direction in which the crystal conducts best", "lowest_plasmon_eV": 13.11, "interband_onset_eV": null, "reflectance_percent": {"450 nm": 52, "550 nm": 49, "633 nm": 52, "650 nm": 52}, "permittivity_at_633_nm": {"ε1": -0.04, "ε2": 19}, "interband_ε2": {"0.5 eV": 41, "0.75 eV": 36, "1 eV": 27, "1.25 eV": 22, "1.5 eV": 20, "2 eV": 18, "3 eV": 12, "5 eV": 7.0}, "plasmonic_quality_−ε1/ε2_at_633_nm": 0.0, "colour_CIELAB": {"L*": 76, "a*": 3, "b*": -1, "C*": 3}, "sunlight_absorbed_by_an_opaque_piece_percent": 44, "daylight_through_a_10_nm_film_percent": 27, "width_of_hyperbolic_range_eV": 0.0, "absorption_of_a_small_sphere_in_water_um2_per_um3": {"400 to 700 nm": 17, "700 to 1350 nm": 6.6}, "mean_interband_ε2_from_800_to_2500_nm": 28}, "structure": {"cell": {"a": 10.742, "b": 4.397, "c": 7.369, "beta": 90.26}, "sites": [["Ca", "2a", 0, 0, 0], ["Ca", "2a", 0.1432, 0, 0.4733], ["Pt", "2a", 0.2771, 0, 0.9972], ["Pt", "2a", 0.8572, 0, 0.4946], ["Zn", "2a", 0.7217, 0, 0.1906], ["Sn", "2a", 0.429, 0, 0.6981], ["Sn", "2a", 0.4301, 0, 0.2898], ["Sn", "2a", 0.7071, 0, 0.7992]], "relaxed_in": "r²SCAN", "starting_structure": "a calculated one from the Open Quantum Materials Database"}, "ground_state": {"method": "r²SCAN", "program": "dft", "energy_above_hull_meV_per_atom": 12, "magnetic_order": "none"}, "notes_on_the_results": {"notes": ["The free electrons' plasma energy is 4.14 eV (4.9 along b, 3.8 at 29° from c and 3.6 at 28° from a). The plasmon is given for light polarised in the direction in which the crystal conducts best. That polarisation's ε₁ first rises through zero at 1.69 eV, but with an ε₂ of 13 that is too damped to count as a plasmon. The lowest zero that is sharp, or has little loss, is the plasmon at 13.11 eV.", "For light polarised in the direction in which the crystal conducts best, the ε₂ of the transitions between bands is already over 1 at 0.3 eV, the lowest energy that is looked at, so no onset is given. A clear window, in which it stays under 1 just above the plasmon, is looked for only where the plasmon lies under 5 eV.", "At 633 nm, by axis, ε is −3.2 + 19i at 41° from c, 0.37 + 24i at 41° from a and 2.7 + 13i along b. Depending on the polarisation, the reflectance runs from 44 to 56%, a contrast of 12 points.", "The absorption of a small sphere of it in water has no strong, clear peak between 0.5 and 5 eV, but rises to 71 μm² per μm³ by 5 eV. The sphere's plasmon needs ε₁ near −3.5 and a small ε₂.", "From 0.92 eV to 3.25 eV, ε₁ is negative for one polarisation and positive for another, and that is the widest of several such stretches. But to count as hyperbolic it has to be larger in size than ε₂ in both, and no such range is 0.05 eV wide. Within that stretch it comes nearest at 1.40 eV, where ε is −7.3 + 21i at 12° from c and 6.1 + 24i at 12° from a."]}, "run_times": {"this_property": ["r²SCAN single point with independent-particle optics (8 atoms, 320 k-points, 80-point k-mesh for the optics, 126 bands, k·p interpolation between the k-points): 2.1 min on 4 vCPUs (AMD EPYC)."]}}